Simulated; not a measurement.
{"formula": "Co4GaAl3", "space_group": "Pmmm", "property": "surface energy and work function", "of": {"face": "(0 1 1)", "terminations": ["CoGa, with CoAl at 0.89 Å beneath it as cut", "CoAl, with CoAl at 0.89 Å and CoAl at 1.78 Å beneath it as cut"]}, "method": {"name": "r²SCAN on a slab", "program": "dft", "known_error": "In our r²SCAN tests on four faces of Fe and Ni, work functions were 0.25 to 1.0 eV too low, and Fe's mean surface energy matched measurement; other magnets' are untested."}, "notes": ["The slab was started in the crystal's magnetic order, and no other was tried at the face.", "The surface stress is rough: in our test on one face of a metal, it went from 0.8 to 1.9 N/m with the mesh and the thickness.", "The moments are sizes, for each element's outermost atoms, however deep those lie. Each is within a sphere whose radius is about 0.4 of its atom's shortest bond, so a change in that bond at the face changes the value by that alone.", "The slab's two sides differ, so its energy and stress are their means, and any pair of numbers is in the order of the terminations.", "The slab is bare and stoichiometric. A learned potential (PET-OMat) chose its cut and starting positions, from which r²SCAN relaxed it, with its middle held. A reconstruction may have been missed, and no other thickness was tried.", "The remaining notes are on the crystal's structure and ground state.", "r²SCAN can give a metal moments that are too large, or that the real one lacks, and can choose the wrong order."], "caution": "Some of these results are doubtful; see the notes after them.", "structure": {"cell": {"a": 2.901, "b": 3.973, "c": 7.948}, "sites": [["Co", "1a", 0, 0, 0], ["Co", "1c", 0, 0, 0.5], ["Co", "2r", 0, 0.5, 0.2499], ["Ga", "1f", 0.5, 0.5, 0], ["Al", "1h", 0.5, 0.5, 0.5], ["Al", "2s", 0.5, 0, 0.2519]], "relaxed_in": "r²SCAN", "starting_structure": "a calculated one from the Alexandria database", "slab": {"atoms": 24, "thickness_A": 10.7, "surface_cell": {"a": 2.9, "b": 8.89, "gamma": 90.0}}}, "values": {"mean_surface_energy_J_per_m2": 2.65, "work_function_eV": [4.33, 4.17], "mean_tensile_surface_stress_averaged_over_directions_N_per_m": 2.6, "outer_atoms_move_out_from_slab_middle_A": [{"Ga": -0.08, "Co": 0.02}, {"Co": 0.01, "Al": -0.09}], "moment_within_spheres_of_topmost_atoms_μB": [{"Co": 1.73}, {"Co": 1.69}], "their_moment_within_spheres_in_the_crystal_μB": [{"Co": 0.62}, {"Co": 0.66}]}, "ground_state": {"method": "r²SCAN", "program": "dft", "energy_above_hull_meV_per_atom": 0, "magnetic_order": "ferrimagnetic"}, "notes_on_the_results": {"notes": ["The final run, on a finer mesh than the relaxation's, leaves forces of up to 0.17 eV/Å, so the moves are rough.", "The cut breaks 31.0 Co–Al (2.45 to 2.46 Å), 15.5 Co–Co (2.81 Å), 15.5 Co–Ga (2.46 Å), 7.8 Al–Al (2.80 Å) and 7.8 Ga–Al (2.82 Å) bonds per nm², for the two new faces together.", "Another cut of this face gives 2.68 J/m², as the mean of its two sides."]}, "run_times": {"this_property": ["The learned potential PET-OMat, first guess at the structure, which DFT may not use (8 atoms): 7 s on 4 vCPUs (Intel Xeon).", "The learned potential PET-OMat, screening and relaxations of candidate slabs, 3 runs (at most 96 atoms): from 20 s (1 face) to 2.2 min (12 faces) on 16 vCPUs (AMD EPYC), summing to 3.2 min.", "r²SCAN relaxation in a fixed cell, 3 runs (spin-polarised, cell with vacuum): from 3.1 min (16 atoms, 130 k-points, 5 steps) to 8.0 min (24 atoms, 65 k-points, 6 steps) on 16 vCPUs (AMD EPYC), summing to 15 min.", "r²SCAN relaxation in a fixed cell (24 atoms, 65 k-points, spin-polarised, cell with vacuum, 5 steps): 23 min on 32 vCPUs (AMD EPYC).", "r²SCAN single point, 6 runs (spin-polarised): from 35 s (8 atoms, 2,261 k-points) to 6.7 min (24 atoms, 133 k-points, cell with vacuum) on 16 vCPUs (AMD EPYC), summing to 18 min.", "r²SCAN single point (24 atoms, 133 k-points, spin-polarised, cell with vacuum): 8.4 min on 32 vCPUs (AMD EPYC).", "r²SCAN relaxation in a fixed cell, with its SCF unconverged (24 atoms, 65 k-points, spin-polarised, cell with vacuum, 4 steps): 13 min on 16 vCPUs (AMD EPYC).", "r²SCAN single point, with its SCF unconverged (24 atoms, 133 k-points, spin-polarised, cell with vacuum): 9.2 min on 16 vCPUs (AMD EPYC).", "Together these used 33 vCPU-hours.", "These runs were for 4 cuts of its faces together."]}}